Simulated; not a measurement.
{"property": "core-level binding energies and their shifts (XPS)", "surface": "Ge(100)-(2×1), with one OH and one H on each dimer, and every OH on the same side of the row", "species": "What this step leaves on the surface.", "step": "First ligand exchange, on Ge(100)-(2×1), with one OH and one H on each dimer, and every OH on the same side of the row: HfCl₄ binds at O–H and loses Cl as HCl", "equation": "O–H* + HfCl₄ → O–HfCl₃* + HCl", "notation": "A star marks what is bound to the surface.", "molecules": ["HfCl₄, hafnium tetrachloride", "HCl, hydrogen chloride"], "structure_from": "r²SCAN+rVV10 in our DFT code relaxed it, after a search with a learned potential. In that functional the step's energy is -0.70 eV, where a negative one is downhill. That doesn't show that the step occurs, and the product may have lower forms.", "series": ["Core levels after a step on several surfaces: HfCl₄ binds at X–H and loses Cl as HCl, changing the surface", "Core levels after a step on Ge(100)-(2×1), with one OH and one H on each dimer, and every OH on the same side of the row: MCl₄ binds at O–H and loses Cl as HCl, changing the central atom M", "Core levels after a step on Ge(100)-(2×1), with one OH and one H on each dimer, and every OH on the same side of the row: HfL₄ binds at O–H and loses L as HL, changing the ligand L"], "slab": "The slab was cut from the bulk crystal, with 7 atomic layers and an H-capped back. The lowest 2 layers and their H are held. The best arrangements from annealing with the learned potential PET-MAD-S were at most 0.01 eV lower in DFT. Here its cell has 56 Ge, 4 O, 23 H, Hf and 3 Cl in all, on 1.28 nm², which makes 0.78 of the added species per nm².", "definition": "A binding energy is the energy that takes one electron out of that atom's core shell, with the other electrons relaxed and the nuclei held, as in the main line of an X-ray photoelectron spectrum (XPS). It counts from the clean face's vacuum level, with the substrate's own lines held where they are on the clean face, as spectra are aligned in practice. A measured spectrum counts from the sample's Fermi level, and so lies several eV lower, so it's the distances between the lines here, the substrate's included, that compare with one. A shift is this line less the other, so that a positive one is a higher binding energy. Its initial-state part is the change in the depth of the shell's Kohn–Sham level without a hole, and its final-state part is the rest, which is negative where the hole is better screened. Satellites, multiplets and vibrations are left out.", "method": "Plane-wave PAW DFT in VASP 6.6.1, in r²SCAN, HSE06 and PBEsol, all on that one structure, with a cutoff of 450 eV, real-space projectors, Gaussian smearing of 0.05 eV, a shifted 2×2 mesh, and the Coulomb kernel cut off across the vacuum. The PAW files are Ge_d, O, H, Hf_sv_GW and Cl_GW. Each energy is the difference of two self-consistent total energies, with and without the hole (ΔSCF). The hole is spherical and has no spin, and the rest of the core is frozen. The runs have no spin. The electron leaves the slab. Our own classical correction turns the thin slab, with a hole in every cell, into a thick solid with one hole. It treats the hole as a charge in a layered dielectric (after Komsa and Pasquarello, Phys. Rev. Lett. 110, 095505, 2013), whose permittivity is the slab's own answer to a field in r²SCAN. With a hole the bands' fillings are held, with few or no empty bands, so VASP's warnings of too few bands and of their order are expected. The energy is minimised until a step gains under 3 meV, or for at most 16 steps (twice, if those still gain over 30), in PBEsol from the ground state's orbitals, and then in each other functional from the last one's. That aims at the state which grows out of the ground state, though where the hole pulls an empty level down, electrons can drift into it. Ge's 3d shell is in the valence, so a hole in its 3p shell stands in for one in 3d. HSE06 took one point of that mesh, plus r²SCAN's change from there to the whole mesh. Charges are Bader's, from critic2, and count the hole's own. They're only a rough guide to a shift, since a hole makes its atom's basin swell, and the border between two atoms of one element moves easily. So a species' gain of Bader electrons overstates what the hole draws from the slab, most of all where its atom is bonded to the surface. A bond here is a distance within about 0.4 Å of the sum of two covalent radii.", "scale": "The calculation gives only differences, so each functional is made to match one measured line of each element, which no shift depends on: Hf 4f7/2 at 14.2 eV from the Fermi level in hafnium (as given by the X-Ray Data Booklet), with HSE06 made to match r²SCAN on HfCl4 gas instead; Cl 2p3/2 at 207.39 eV in HCl gas (as given by Beach, 1985); O 1s at 539.9 eV in H2O gas (as given by Ozaki et al., 2016); Ge 3d5/2 at 36.85 eV in GeH4 gas (our estimate from the unresolved doublet's 36.9 eV in Perry and Jolly, 1973, on a later calibration). ", "known_errors": "Our lab check was on bare and ended faces of Si, Ge, diamond and SiC, small organic molecules on Si and Ge, and bare III–V faces. r²SCAN missed 31 measured shifts between two lines of one element in one sample by 0.12 eV on average, or 25% of their mean size (HSE06 by 0.12 eV and PBEsol by 0.14 eV), and by 0.6 at most, and had the right sign in 24 of the 25 of 0.2 eV or more. It missed 6 distances between lines of unlike elements by 0.17 eV on average, or 0.06% (HSE06 by 0.16 eV and PBEsol by 0.24 eV), and by 0.3 at most. In a change of those from one species or surface to another it missed by 0.23 eV, or 25% of the changes' mean size. That met our own marks. It had no case like this one, with such a species on this sort of substrate, so these values' errors may be larger. A transition metal's own line in a compound is less sure: r²SCAN missed 6 measured shifts of Ti, Cr, Fe and Co between gases by 0.45 eV on average, or 18% (HSE06 by 0.30 eV). The scale of Hf is set in a metallic crystal, and carries over to other materials less well. On such scales r²SCAN's binding energies of gases were off from measurements by -0.1 to +0.1 eV for Sn, -1.2 to -0.3 eV for Ti, -1.1 to -0.3 eV for Cr, +0.3 to +0.4 eV for Fe and +0.2 to +0.9 eV for Co (at most 0.3%), and no other element was tested. A distance between such a line and another element's has that error too, and shifts between like compounds should be surer. On the molecules by which we chose the PAW files, r²SCAN's shifts differed on average from those of all-electron PySCF, whose whole core relaxes, by 0.04 eV for Hf (2%; 3 molecules; 0.25 eV in the final-state part alone), 0.09 eV for Cl (3%; 7 molecules; 0.03 eV in the final-state part alone), 0.03 eV for O (2%; 8 molecules; 0.05 eV in the final-state part alone) and 0.04 eV for Ge (1%; 5 molecules; 0.10 eV in the final-state part alone). In tests on a few insulators and semiconductors, a line moved by 0.03 eV on average and 0.16 at most with the holes twice as far apart, at the same coverage (21 holes, in PBEsol); by 0.03 eV on average and 0.10 at most with a thicker slab (9 holes, in PBEsol); by 0.01 eV on average and 0.08 at most with a finer k-mesh (15 holes, in PBEsol); by 0.03 eV on average and 0.13 at most with a cutoff of 600 eV and exact projectors (9 holes, in r²SCAN). No shift of a surface species from a free molecule was checked against measurements, and such a one also has the error of the face's vacuum level. The lines are for this coverage, and include the field of the species in the other cells. In three PBEsol tests outside metals, a quarter of the coverage moved a line by 0.14 to 0.37 eV, or 14 to 27% of the species' change to the vacuum level. A line also depends on its structure: bonds 0.02 Å shorter moved one molecule's Hf 4f by 0.22 eV.", "substrate": {"about": "Its own lines are of a hole on one atom near the clean slab's middle, which is only 6 Å under its outermost atoms, moved by their initial-state shifts to the mean of that element's atoms there.", "binding_energy_eV": {"Ge 3d5/2": {"r²SCAN": 33.84, "HSE06": 33.95, "PBEsol": 33.87}}, "standard_deviation_of_those_atoms'_levels_in_r²SCAN_eV": {"Ge": 0.11}, "electronic_permittivity_in_the_slab's_middle_in_r²SCAN": 14.0, "change_of_the_vacuum_level_from_the_clean_face's_in_r²SCAN_eV": 0.85}, "lines": [{"line": "Hf 4f7/2", "atom": "Hf1", "which_is": "Hf in Cl3Hf, bonded to 3 Cl, and to 2 O of the surface", "atoms_like_it_with_itself": 1, "bond_lengths_ang": {"Cl": [2.33, 2.41, 2.42], "surface O": [1.9, 2.22]}, "height_over_the_clean_face's_outermost_heavy_atom_ang": 1.1, "doubt": "Its energy was slow to settle, probably as electrons drifted into a level that the hole pulls down. So every functional's value may include some or all of that transfer, and a measured line may be split, or lie higher. ", "binding_energy_eV": {"r²SCAN": 21.4, "HSE06": 21.41, "PBEsol": 20.99}, "shifts": [{"from": "free HfCl4's Hf bonded to 4 Cl", "eV": {"r²SCAN": -2.87, "HSE06": -2.86, "PBEsol": -2.9}, "initial-state_part_in_r²SCAN_eV": -1.33, "final-state_part_in_r²SCAN_eV": -1.54}], "in_r²SCAN": {"bader_charge_without_and_with_the_hole_e": [2.44, 2.47], "species'_gain_of_bader_electrons_with_the_hole": 0.43, "correction_for_the_hole's_images_already_included_eV": 2.82}}, {"line": "Cl 2p3/2", "atom": "Cl2", "which_is": "Cl in Cl3Hf, bonded to Hf", "atoms_like_it_with_itself": 3, "bond_lengths_ang": {"Hf": [2.42]}, "height_over_the_clean_face's_outermost_heavy_atom_ang": -0.2, "binding_energy_eV": {"r²SCAN": 202.93, "HSE06": 202.96, "PBEsol": 202.94}, "shifts": [{"from": "free HfCl4's Cl bonded to Hf", "eV": {"r²SCAN": -3.19, "HSE06": -3.19, "PBEsol": -3.2}, "initial-state_part_in_r²SCAN_eV": -1.43, "final-state_part_in_r²SCAN_eV": -1.76}], "in_r²SCAN": {"bader_charge_without_and_with_the_hole_e": [-0.68, 0.02], "species'_gain_of_bader_electrons_with_the_hole": 0.17, "range_of_the_like_atoms'_initial-state_shifts_from_this_one_eV": [-0.13, 0.01], "correction_for_the_hole's_images_already_included_eV": 2.64}}, {"line": "O 1s", "atom": "O3", "which_is": "surface O bonded to H and Ge, and to Hf of the species", "atoms_like_it_with_itself": 1, "bond_lengths_ang": {"H": [0.97], "Ge": [1.91], "species Hf": [2.22]}, "height_over_the_clean_face's_outermost_heavy_atom_ang": 0.1, "binding_energy_eV": {"r²SCAN": 537.02, "HSE06": 537.04, "PBEsol": 536.95}, "in_r²SCAN": {"bader_charge_without_and_with_the_hole_e": [-1.3, -0.86], "correction_for_the_hole's_images_already_included_eV": 2.62}}, {"line": "O 1s", "atom": "O4", "which_is": "surface O bonded to Ge, and to Hf of the species", "atoms_like_it_with_itself": 1, "bond_lengths_ang": {"Ge": [1.8], "species Hf": [1.9]}, "height_over_the_clean_face's_outermost_heavy_atom_ang": 0.1, "binding_energy_eV": {"r²SCAN": 535.13, "HSE06": 535.12, "PBEsol": 535.21}, "in_r²SCAN": {"bader_charge_without_and_with_the_hole_e": [-1.2, -0.74], "correction_for_the_hole's_images_already_included_eV": 2.64}}], "agreement_of_the_functionals": {"shifts_whose_sign_they_agree_on": 2, "shifts_whose_sign_they_disagree_on": 0, "their_mean_span": "0.02 eV, or 1% of the shifts' mean size"}, "clean_face's_top_atoms'_binding_energies_in_r²SCAN_eV": ["O bonded to H and Ge, 0.0 Å deep: 536.06"], "structure": {"about": "In Å, with z along the outward normal. The atoms with lines are numbered, and the rest of the species and the slab's nearest atoms follow.", "cell_ang": [[11.313, 0.0, 0.0], [0.0, 11.313, 0.0], [0.0, 0.0, 24.0]], "atoms": ["Hf1 0.00 0.00 0.00", "Cl2 -1.79 1.00 -1.28", "O3 -0.99 -1.76 -0.92", "O4 1.38 0.84 -1.00", "Cl -0.34 1.20 1.97", "Cl 1.25 -1.84 0.93", "H -0.65 -2.52 -0.43", "Ge 1.87 0.61 -2.72", "Ge -0.92 -2.19 -2.77", "H -4.64 1.41 -1.21", "H -1.71 4.22 -1.22", "H 1.14 -4.31 -1.27", "Ge -3.05 2.70 -3.92", "Ge 0.82 -3.99 -2.74", "Ge 3.64 -1.15 -2.70", "Ge -0.03 -0.27 -3.99", "Ge -4.92 1.75 -2.68", "H 3.98 -1.50 -1.25"]}, "run_times": ["the ground state of a slab in VASP, in PBEsol and then r²SCAN, with its answer to a field (87 atoms): 1,043 s on 16 vCPUs (Intel Xeon).", "the ground state of a slab in VASP, in PBEsol and then r²SCAN and then HSE06 (87 atoms): 3,970 s on 16 vCPUs (AMD EPYC).", "a core hole of a slab in VASP, in PBEsol and then r²SCAN, 4 runs (87 atoms): 531 to 822 s each on 16 vCPUs (AMD EPYC, Intel Xeon).", "a core hole of a slab in VASP, in PBEsol and then r²SCAN and then HSE06, 4 runs (87 atoms): 1,610 to 2,612 s each on 16 vCPUs (AMD EPYC, Intel Xeon)."]}